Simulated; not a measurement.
{"formula": "K4Np3PuS8", "space_group": "R-3m", "property": "relaxed structure and formation energy", "method": {"name": "r²SCAN+rVV10", "program": "dft", "known_error": "On compounds of Pa to Cm in our tests, with or without rVV10, it missed over 50 measured formation enthalpies by 0.07 to 0.08 eV per atom and 147 volumes by 2.2% on average."}, "notes": ["A learned potential took the relaxation's first steps, and DFT finished it. No distortion of lower symmetry was looked for, except any that an order of spins or orbitals brings, so the crystal may be unstable against one.", "The values with spin–orbit coupling rest on a further run, with no atom moved and the spins started along c. All the others leave it out. With Pa to Cm we haven't tested the coupling's effect on the formation energy against measurement, and it can differ much between functionals and between programs.", "The hull is built from a list of measured and predicted phases of these elements, in the same method. Most of those were relaxed by a learned potential and then loosely by DFT, which in a few left the potential's cell as it was.", "In our tests the cohesive energies of Th to Cm missed by up to 1 eV per atom.", "The density takes Pu's mass number as 244.", "A label such as K1 counts that element's sites, in the structure's order.", "The formation energy is relative to bcc K, α-Np, distorted δ-Pu (not its usual form, antiferromagnetic in r²SCAN+rVV10, unlike the real metal) and orthorhombic S₈.", "Our list of phases has no other structure of this formula, so none was compared.", "A partly filled 5f shell has several states in r²SCAN, and a calculation can end in one that is up to 0.1 eV per atom above the lowest, with another gap and another ranking of the magnetic orders.", "The moments on neptunium and plutonium are the spins alone, without the orbital moment, which opposes the spin and is usually as large or larger. The real moments on neptunium and plutonium, and their order, may be quite different, or they may vanish. With five 5f electrons plutonium's real moment is about 1 μB at most, and with six it is zero, so a larger spin here doesn't mean a larger real moment.", "Neptunium and plutonium have no stable isotopes, so this crystal is radioactive.", "r²SCAN+rVV10 can choose the wrong magnetic order, or give one to a crystal that really has none."], "caution": "Some of these results are doubtful; see the notes after them.", "structure": {"cell": {"a": 8.288, "c": 21.755}, "sites": [["K", "3a", 0, 0, 0], ["K", "9e", 0.5, 0, 0], ["Np", "9d", 0.5, 0, 0.5], ["Pu", "3b", 0, 0, 0.5], ["S", "6c", 0, 0, 0.2363], ["S", "18h", 0.1667, 0.8333, 0.0976]], "relaxed_in": "r²SCAN+rVV10", "before_relaxation": {"source": "a calculated one from the Alexandria database", "space_group": "R-3m", "cell": {"a": 8.227, "c": 22.027}, "sites": [["K", "3a", 0, 0, 0], ["K", "9e", 0.5, 0, 0], ["Np", "9d", 0.5, 0, 0.5], ["Pu", "3b", 0, 0, 0.5], ["S", "6c", 0, 0, 0.2327], ["S", "18h", 0.1645, 0.8355, 0.0994]]}}, "values": {"formation_energy_eV_per_atom": -1.957, "energy_above_hull_meV_per_atom": 0, "cohesive_energy_eV_per_atom": 4.88, "band_gap_eV": 0.39, "density_g_per_cm3": 5.27, "volume_Å3_per_atom": 26.96, "magnetic_order": "ferromagnetic", "kind_of_order_is_decided_in_this_method": false, "net_moment_μB_per_formula_unit": 17.0, "formation_energy_with_spin_orbit_eV_per_atom": -1.916, "band_gap_with_spin_orbit_eV": 0.3, "dimensions_of_bonding": 3, "is_polar": false, "nearest_neighbours_Å": {"Pu–S": 2.82, "Np–S": 2.83, "K–S": 3.19}, "neighbours": {"K1": "6 S at 3.20 Å [KS₆ octahedron, angles 81 to 99°]", "K2": "6 S (2 at 3.19 and 4 at 3.20 Å) [KS₆ octahedron, angles 81 to 99°]", "Np": "6 S at 2.83 Å [NpS₆ octahedron, angles 86 to 94°]", "Pu": "6 S at 2.82 Å [PuS₆ octahedron, angles 86 to 94°]", "S1": "3 Np at 2.83 Å and 3 K at 3.19 Å", "S2": "1 Pu at 2.82 Å, 2 Np at 2.83 Å and 3 K at 3.20 Å"}, "lowest_mixture_of_other_formulas": [{"formula": "KNpS2", "space_group": "R-3m", "share_of_atoms": 0.75, "formation_energy_eV_per_atom": -1.941, "structure_is_from": "Alexandria"}, {"formula": "KPuS2", "space_group": "R-3m", "share_of_atoms": 0.25, "formation_energy_eV_per_atom": -1.972, "structure_is_by_analogy": true}], "energy_above_that_mixture_meV_per_atom": -9}, "notes_on_the_results": {"notes": ["Through its 6 S, Np shares edges with 4 Np and 2 Pu. Through its 6 S, Pu shares edges with 6 Np. That count leaves out K.", "The magnetic order is undecided, since an order that lay near or below parallel spins in rougher runs has no final run on this structure.", "Whether the band gap is direct is left open, since the calculated cell is nearly 4 copies of a smaller one, whose bands it folds together. r²SCAN puts the filled 5f levels of neptunium and plutonium too high and the empty ones too low, so the real gap may be much wider than r²SCAN's.", "Spin–orbit coupling changes the gap by at most a third, and on average narrows the direct gaps by under a third of the least one, so the bands are taken not to be inverted by it."]}, "run_times": {"relaxation_and_ground_state": ["The learned potential PET-OMat, first guess at the structure, which DFT may not use (16 atoms): 11 s on 4 vCPUs (AMD EPYC).", "r²SCAN+rVV10 single point (16 atoms, 3×3×3 k-mesh, spin-polarised): 3.1 min on 4 vCPUs (Intel Xeon).", "r²SCAN+rVV10 single point, 15 runs (spin-polarised): from 36 s (16 atoms, 5×5×5 k-mesh, light settings) to 6.0 min (32 atoms, 64 k-points, light settings) on 16 vCPUs (Intel Xeon), summing to 41 min.", "r²SCAN+rVV10 single point, 3 runs (spin-polarised): from 20 min (16 atoms, 8×8×8 k-mesh) to 57 min (32 atoms, 256 k-points) on 32 vCPUs, summing to 2.1 h.", "r²SCAN+rVV10 relaxation, 4 runs (16 atoms, spin-polarised): from 4.2 min (100 k-points, 6 steps) to 15 min (48 k-points, 7 steps) on 16 vCPUs, summing to 41 min.", "r²SCAN+rVV10 relaxation, 2 runs (16 atoms, 8×8×8 k-mesh, spin-polarised): 25 min (2 steps) and 38 min (4 steps) on 32 vCPUs (Intel Xeon).", "r²SCAN+rVV10 relaxation, with its SCF unconverged, 5 runs (16 atoms, spin-polarised): from 3.1 min (48 k-points) to 18 min (8×8×8 k-mesh) on 16 vCPUs (Intel Xeon), summing to 44 min.", "r²SCAN+rVV10 single point, with its SCF unconverged, 3 runs (spin-polarised): from 12 min (16 atoms, 8×8×8 k-mesh) to 44 min (32 atoms, 256 k-points) on 16 vCPUs (Intel Xeon), summing to 70 min.", "r²SCAN+rVV10 single point with band energies, with its SCF unconverged, 4 runs (16 atoms, 8×8×8 k-mesh, spin-polarised): from 12 min (bands at 86 k-points) to 38 min (bands at 37 k-points) on 16 vCPUs (Intel Xeon), summing to 88 min.", "r²SCAN+rVV10 single point with band energies, 2 runs (16 atoms, 8×8×8 k-mesh, spin-polarised): 21 min (bands at 37 k-points) and 22 min (bands at 86 k-points) on 32 vCPUs (Intel Xeon).", "r²SCAN+rVV10 single point with band energies (16 atoms, 3×3×3 k-mesh, bands at 12 k-points, spin-polarised): 4.0 min on 16 vCPUs (Intel Xeon).", "r²SCAN+rVV10+SOC single point with band energies, 2 runs (16 atoms, 3×3×3 k-mesh): 45 min (bands at 12 k-points) and 77 min (with a search for the band edges over many further k-points) on 16 vCPUs (Intel Xeon).", "Together these used 232 vCPU-hours."]}}